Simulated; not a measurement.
{"formula": "Bi4As2S3", "space_group": "P-3m1", "property": "electric field gradients and quadrupole couplings", "method": {"name": "r²SCAN+rVV10", "program": "dft", "known_error": "In our tests on 74 crystals, 83 quadrupole couplings of various elements lay typically 10% from the measured ones, and within 25% four times in five, though small ones can be far off."}, "notes": ["The gradients are for atoms at rest. Vzz is the tensor's principal value of largest size. A coupling is the size of eQVzz/h, for the isotope's tabulated quadrupole moment Q (Stone, IAEA, INDC(NDS)-0833, 2021, and for Bi arXiv:2503.19488). A site's number counts its element's sites in the structure's order. The gradients are calculated with harder PAW data than usual, which can change the gradients at elements other than Bi by about a tenth.", "Spin–orbit coupling is left out, which can move the gradients at and beside Bi. In our tests it moved some heavy elements' by next to nothing, and Bi's in Bi₂Se₃ by over half.", "The remaining notes are on the crystal's structure and ground state.", "Without spin–orbit coupling, the gap in r²SCAN+rVV10 of a compound of Pb, Bi or Po can be far wider than the real one, as it is in PbTe and Bi₂Te₃.", "With spin–orbit coupling a gap in r²SCAN+rVV10 is usually too narrow, so it needn't be nearer the real one than the gap without."], "caution": "The crystal's structure or ground state is in some doubt; see the notes after the results.", "structure": {"cell": {"a": 4.109, "c": 16.236}, "sites": [["Bi", "2c", 0, 0, 0.334], ["Bi", "2d", "1/3", "2/3", 0.1126], ["As", "2d", "1/3", "2/3", 0.7886], ["S", "1a", 0, 0, 0], ["S", "2d", "1/3", "2/3", 0.418]], "relaxed_in": "r²SCAN+rVV10", "starting_structure": "a calculated one from the Alexandria database"}, "values": {"sites": {"Bi1": {"Vzz_1e21_V_per_m2": -3.9, "asymmetry": 0.0, "Vzz_axis": "along c", "isotope": "209Bi", "quadrupole_coupling_size_MHz": 39.8, "highest_NQR_line_MHz": 6.63}, "Bi2": {"Vzz_1e21_V_per_m2": 2.43, "asymmetry": 0.0, "Vzz_axis": "along c", "isotope": "209Bi", "quadrupole_coupling_size_MHz": 24.8, "highest_NQR_line_MHz": 4.13}, "As": {"Vzz_1e21_V_per_m2": 1.16, "asymmetry": 0.0, "isotope": "75As", "quadrupole_coupling_size_MHz": 8.72, "highest_NQR_line_MHz": 4.36}, "S1": {"Vzz_1e21_V_per_m2": 1.98, "asymmetry": 0.0, "isotope": "33S", "quadrupole_coupling_size_MHz": 3.32, "highest_NQR_line_MHz": 1.66}, "S2": {"Vzz_1e21_V_per_m2": -4.9, "asymmetry": 0.0, "isotope": "33S", "quadrupole_coupling_size_MHz": 8.22, "highest_NQR_line_MHz": 4.11}}}, "ground_state": {"method": "r²SCAN+rVV10", "program": "dft", "energy_above_hull_meV_per_atom": 60, "magnetic_order": "none"}, "notes_on_the_results": {"notes": ["By Löwdin's projections, Bi1's p orbital along the axis of Vzz holds 0.78 electrons, and the two across it 0.76 each on average; Bi2's p orbital along the axis of Vzz holds 0.82 electrons, and the two across it 0.81 each on average. These counts move charge from anions to cations, so they compare only between sites with like neighbours, and to about 0.03 electron. In our tests an imbalance of under 0.2 electron followed the gradient poorly.", "The remaining notes are on the crystal's structure and ground state.", "The crystal's relaxation moved far from the starting structure."]}, "run_times": {"this_property": ["r²SCAN+rVV10 single point with electric field gradients (9 atoms, 225 k-points, 800 eV cutoff): 45 s on 4 vCPUs (AMD EPYC).", "r²SCAN+rVV10 single point (9 atoms, 225 k-points): 15 s on 4 vCPUs (AMD EPYC).", "Together these used 4.0 vCPU-minutes."]}}